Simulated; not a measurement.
{"material": "amorphous SiO₂/largely crystalline HfO₂ with an oxide layer of 75% Ba and 25% Ti", "family": "dipole layers between amorphous silica and largely crystalline hafnia", "design": {"dopant": "Ba", "codopant": "Ti", "share": 25}, "added_cations_1e14_per_cm2": {"Ba": 5.44, "Ti": 1.81}, "method": "Learned potentials made this structure. NEP89 quenched the two films, and PET-MAD relaxed them, and then, with every mass set to 25 u, melted the middle of the stack at 5000 K, held it at 3200 K for 4.5 ps, cooled it to 1400 K in 9 ps and then to 100 K, and relaxed it. r²SCAN at 500 eV (PAW, Γ point, dipole correction) then relaxed it for up to 12 steps, towards 0.12 eV/Å. Atoms tagged 0 stayed where the potentials put them, and those tagged 2 moved as one body. The undoped stacks' and crystalline oxides' values were calculated beforehand in the DFT code, with the same PAW files. A threshold shift is the vacuum step of a blank, which is the same stack with a layer of HfO₂, less this stack's.", "check_against_measurements": "This method missed its check: for six elements, differences between mean shifts were 0.32 V off, where 0.25 was allowed and predicting no change gives 0.44. That supports a large change's direction, and not its size. The other quantities are unchecked. No measured shift was compared for Ba. Measured with Ti alone, in other stacks: about +0.25 V for 1 nm of its oxide (Maeng et al., Applied Physics Letters 96, 082905, 2010).", "limits": "There is no silicon channel, gate metal or fixed charge, and the layer was put at the interface by hand. The potentials have no explicit long-range electrostatics. PET-MAD's energies favour large dipoles more than r²SCAN's do, so it probably exaggerates differences between layers. The slab's free faces can set its gap. The melt's height is fixed by an assumed volume for each oxide, which the added thickness mostly repeats.", "note": "This is one small glass. Its step scatters from glass to glass by 0.6 to 1.2 V, depending on the layer, so only the mean of many is a prediction. A state's shares are as the DFT code divides it among the atoms, and another division would give other shares.", "zero_of_the_shifts": "The blank only adds HfO₂ to HfO₂, which should shift nothing, yet its vacuum step lies 0.26 ± 0.05 V from that of the stack with no layer, for an unknown cause. So the zero of these shifts is unsure by about that much, and those from the blank were mostly more negative than the measured ones.", "threshold_shift_of_all_cells_V": {"mean": -1.033, "standard_error": 0.081, "cells": 127, "mean_from_the_stack_with_no_layer": -0.768}, "r2SCAN": {"vacuum_step_hafnia_less_silica_eV": -2.056, "slab_gap_eV": 3.003, "highest_filled_state_shares": {"Si": 0.04, "O": 0.94, "Hf": 0.0, "Ba": 0.02, "Ti": 0.0}, "lowest_empty_state_shares": {"Si": 0.0, "O": 0.24, "Hf": 0.07, "Ba": 0.02, "Ti": 0.67}, "threshold_shift_V": 1.094, "largest_force_left_eV_per_angstrom": 0.119, "dopants": {"Ba": {"effective_coordination_number": 5.37, "oxygen_bond_angstrom": 2.685, "share_of_its_oxygens_on_Si": 0.56, "share_of_its_oxygens_on_Hf": 0.44}, "Ti": {"effective_coordination_number": 4.44, "oxygen_bond_angstrom": 1.889, "share_of_its_oxygens_on_Si": 0.11, "share_of_its_oxygens_on_Hf": 0.78}}, "Si_O_Si_bridges": 44, "oxygens_on_one_Si": 8, "O_O_bonds": 0}, "structure_from_the_learned_potentials": {"cell_angstrom": [10.5, 10.5, 29.0], "elements": "Si O Si O O Si Si O Si O O O O Si O Si O O O O Si O Si O O Si Si Si O O O O Si O O Si O O O Si O O O Si O Si O O O O O O O Si Si O O O O O O O Si Si Si O Si O O Si O O Hf Hf Hf Hf Hf O O O Hf Hf O Hf Hf O O O O O O Hf O O O O O O Hf Hf O Hf O O O O O O Hf O O O Hf O Hf O Hf Hf O O O O O Hf O Hf O O O O O Hf Hf O Hf Hf O O O O O O O O O Ba Ba O Ti Ba Ba O Ba O O Ba O O O O O Ti", "tags": "111100101001000000000101111000010101001010100010101100110001111111110011222122222111221121121212111112121112121222121121221212121221122121112122111111111111111111", "positions_angstrom": [[7.934, 5.176, 8.595], [4.608, 3.32, 11.867], [1.482, 0.91, 11.608], [1.332, 10.064, 12.598], [0.617, 8.298, 5.528], [5.634, 7.336, 8.209], [5.257, 3.992, 13.242], [6.863, 6.361, 8.659], [0.087, 9.05, 12.96], [8.092, 10.269, 7.605], [0.619, 5.64, 5.664], [4.711, 7.69, 9.461], [3.835, 1.949, 5.038], [0.667, 4.243, 6.494], [4.625, 6.351, 7.383], [8.202, 0.136, 6.01], [4.425, 3.103, 7.28], [7.179, 9.641, 5.198], [0.771, 4.534, 8.093], [8.822, 2.155, 8.239], [4.677, 1.736, 8.118], [8.142, 4.438, 9.957], [8.435, 2.931, 6.872], [2.197, 8.729, 9.684], [6.782, 3.785, 13.497], [3.47, 6.447, 12.78], [4.42, 1.886, 11.172], [1.352, 7.004, 6.124], [7.817, 1.752, 5.887], [5.42, 7.312, 5.037], [9.778, 3.491, 6.172], [3.079, 1.256, 11.929], [3.579, 0.453, 5.681], [10.297, 5.129, 12.81], [2.006, 3.444, 6.062], [3.649, 8.454, 10.353], [9.753, 10.49, 5.53], [1.272, 7.04, 7.758], [3.547, 7.713, 11.787], [5.799, 8.831, 5.603], [5.855, 1.114, 11.47], [2.869, 7.014, 5.576], [0.571, 2.084, 12.108], [7.788, 0.97, 8.653], [6.238, 1.427, 8.442], [0.658, 9.84, 6.026], [9.275, 6.075, 8.168], [2.009, 0.063, 5.471], [9.919, 9.04, 9.799], [0.725, 9.852, 7.635], [8.36, 0.664, 10.144], [4.475, 9.78, 10.76], [3.978, 0.544, 7.259], [3.627, 3.347, 5.884], [8.693, 9.667, 10.697], [1.155, 0.498, 10.063], [5.976, 8.555, 7.196], [4.214, 4.76, 5.285], [7.401, 4.099, 7.395], [3.139, 7.055, 14.243], [9.232, 9.673, 12.235], [4.04, 1.94, 9.601], [0.658, 6.063, 11.858], [0.316, 5.987, 8.636], [5.895, 9.959, 11.568], [4.794, 5.565, 12.971], [0.885, 9.621, 9.235], [0.497, 7.622, 12.327], [4.566, 9.791, 5.12], [4.319, 6.324, 5.78], [7.134, 9.151, 10.795], [0.531, 6.077, 10.237], [6.679, 4.508, 22.432], [9.267, 2.755, 23.53], [4.016, 9.757, 23.523], [2.341, 4.626, 18.223], [9.269, 9.755, 23.528], [8.12, 1.008, 23.956], [5.27, 6.256, 21.947], [2.548, 6.257, 22.143], [1.433, 4.508, 22.434], [5.204, 6.062, 19.793], [5.94, 2.496, 17.985], [10.318, 3.006, 19.846], [9.266, 6.254, 23.529], [5.31, 4.511, 23.906], [6.595, 6.368, 18.336], [1.256, 4.533, 20.273], [0.06, 8.01, 23.896], [3.927, 1.027, 19.623], [6.286, 4.463, 20.328], [1.433, 8.008, 22.426], [3.122, 8.256, 16.618], [8.118, 4.508, 23.958], [10.254, 8.928, 14.506], [0.059, 4.503, 23.904], [9.161, 7.801, 19.803], [0.67, 1.032, 20.131], [4.002, 6.466, 16.048], [5.026, 2.752, 19.794], [7.96, 1.409, 16.355], [6.682, 8.003, 22.428], [1.01, 6.338, 18.254], [2.546, 2.76, 22.146], [8.728, 10.035, 18.748], [3.838, 4.372, 19.715], [6.217, 9.744, 18.18], [0.021, 2.75, 21.948], [7.368, 1.024, 18.248], [7.8, 6.254, 22.136], [6.353, 7.998, 20.297], [5.267, 2.766, 21.947], [6.683, 1.008, 22.428], [2.546, 9.759, 22.135], [2.366, 7.926, 18.46], [5.309, 1.009, 23.895], [10.416, 9.645, 19.798], [5.035, 9.898, 19.879], [8.12, 8.001, 23.956], [8.902, 2.266, 18.615], [7.795, 2.76, 22.141], [2.869, 8.012, 23.953], [1.019, 9.401, 18.171], [4.016, 2.759, 23.533], [3.805, 8.387, 19.714], [1.43, 1.008, 22.429], [8.288, 7.568, 16.816], [2.869, 1.006, 23.954], [2.37, 5.241, 16.224], [0.018, 9.759, 21.942], [5.31, 8.008, 23.899], [7.616, 8.202, 18.599], [9.282, 2.947, 16.664], [2.869, 4.511, 23.963], [4.018, 6.258, 23.532], [10.332, 6.179, 19.923], [5.269, 9.754, 21.94], [5.937, 7.193, 15.62], [0.649, 3.381, 18.009], [1.179, 7.991, 20.34], [0.025, 6.253, 21.949], [3.756, 6.28, 18.2], [0.06, 1.003, 23.902], [7.792, 9.755, 22.146], [0.201, 2.325, 15.57], [7.68, 9.498, 14.99], [0.07, 6.596, 15.613], [3.407, 3.093, 17.408], [6.959, 5.927, 16.52], [1.937, 1.05, 17.245], [3.61, 9.704, 14.216], [8.501, 4.763, 16.243], [1.756, 3.445, 13.874], [4.373, 1.125, 15.935], [5.458, 4.853, 16.442], [8.614, 3.164, 11.885], [5.88, 9.551, 13.106], [2.22, 5.579, 12.205], [6.508, 1.067, 20.254], [4.354, 3.414, 14.503], [9.166, 4.645, 19.866], [4.804, 2.793, 16.303]]}, "structure_after_r2SCAN": {"cell_angstrom": [10.5, 10.5, 29.0], "elements": "Si O Si O O Si Si O Si O O O O Si O Si O O O O Si O Si O O Si Si Si O O O O Si O O Si O O O Si O O O Si O Si O O O O O O O Si Si O O O O O O O Si Si Si O Si O O Si O O Hf Hf Hf Hf Hf O O O Hf Hf O Hf Hf O O O O O O Hf O O O O O O Hf Hf O Hf O O O O O O Hf O O O Hf O Hf O Hf Hf O O O O O Hf O Hf O O O O O Hf Hf O Hf Hf O O O O O O O O O Ba Ba O Ti Ba Ba O Ba O O Ba O O O O O Ti", "tags": "111100101001000000000101111000010101001010100010101100110001111111110011222122222111221121121212111112121112121222121121221212121221122121112122111111111111111111", "positions_angstrom": [[7.941, 5.187, 8.564], [4.517, 3.36, 11.784], [1.422, 0.932, 11.584], [1.264, 10.077, 12.566], [0.617, 8.298, 5.528], [5.634, 7.336, 8.209], [5.088, 4.086, 13.154], [6.863, 6.361, 8.659], [0.003, 9.099, 12.941], [8.092, 10.269, 7.605], [0.619, 5.64, 5.664], [4.707, 7.677, 9.465], [3.835, 1.949, 5.038], [0.667, 4.243, 6.494], [4.625, 6.351, 7.383], [8.202, 0.136, 6.01], [4.425, 3.103, 7.28], [7.179, 9.641, 5.198], [0.771, 4.534, 8.093], [8.822, 2.155, 8.239], [4.677, 1.736, 8.118], [8.203, 4.48, 9.932], [8.435, 2.931, 6.872], [2.174, 8.744, 9.628], [6.601, 3.849, 13.47], [3.305, 6.47, 12.649], [4.348, 1.905, 11.142], [1.352, 7.004, 6.124], [7.817, 1.752, 5.887], [5.42, 7.312, 5.037], [9.778, 3.491, 6.172], [3.018, 1.267, 11.905], [3.579, 0.453, 5.681], [10.138, 5.183, 12.736], [2.006, 3.444, 6.062], [3.618, 8.482, 10.294], [9.753, 10.49, 5.53], [1.272, 7.04, 7.758], [3.433, 7.791, 11.742], [5.799, 8.831, 5.603], [5.797, 1.152, 11.436], [2.869, 7.014, 5.576], [0.462, 2.068, 12.077], [7.788, 0.97, 8.653], [6.238, 1.427, 8.442], [0.658, 9.84, 6.026], [9.256, 6.072, 8.052], [2.009, 0.063, 5.471], [9.892, 9.066, 9.797], [0.725, 9.852, 7.635], [8.347, 0.699, 10.153], [4.442, 9.813, 10.683], [3.978, 0.544, 7.259], [3.627, 3.347, 5.884], [8.651, 9.686, 10.668], [1.134, 0.518, 10.038], [5.976, 8.555, 7.196], [4.214, 4.76, 5.285], [7.401, 4.099, 7.395], [2.848, 7.02, 14.095], [9.143, 9.71, 12.22], [3.993, 1.937, 9.572], [0.512, 6.113, 11.784], [0.275, 5.996, 8.583], [5.852, 9.995, 11.494], [4.664, 5.647, 12.806], [0.858, 9.639, 9.226], [0.352, 7.65, 12.322], [4.566, 9.791, 5.12], [4.319, 6.324, 5.78], [7.087, 9.185, 10.711], [0.377, 6.163, 10.179], [6.059, 4.679, 22.239], [8.646, 2.926, 23.337], [3.396, 9.928, 23.33], [1.764, 4.736, 18.068], [8.649, 9.925, 23.335], [7.5, 1.179, 23.763], [4.65, 6.427, 21.754], [1.928, 6.428, 21.95], [0.812, 4.679, 22.241], [4.617, 6.221, 19.615], [5.383, 2.631, 17.812], [9.73, 3.16, 19.643], [8.646, 6.424, 23.336], [4.69, 4.681, 23.714], [6.016, 6.577, 18.183], [0.662, 4.694, 20.072], [-0.56, 8.181, 23.703], [3.348, 1.163, 19.44], [5.691, 4.626, 20.134], [0.813, 8.179, 22.233], [2.62, 8.359, 16.458], [7.498, 4.679, 23.765], [10.158, 9.021, 14.489], [-0.561, 4.674, 23.711], [8.592, 7.981, 19.627], [0.078, 1.198, 19.969], [3.51, 6.549, 15.959], [4.424, 2.893, 19.606], [7.404, 1.545, 16.179], [6.062, 8.174, 22.235], [0.433, 6.481, 18.044], [1.926, 2.931, 21.953], [8.193, 10.195, 18.515], [3.244, 4.504, 19.576], [5.653, 9.902, 17.992], [-0.599, 2.921, 21.755], [6.812, 1.171, 18.066], [7.18, 6.425, 21.943], [5.787, 8.191, 20.122], [4.647, 2.937, 21.754], [6.063, 1.179, 22.235], [1.925, 9.929, 21.942], [1.794, 8.068, 18.266], [4.689, 1.18, 23.702], [9.86, 9.81, 19.595], [4.464, 10.04, 19.685], [7.5, 8.171, 23.763], [8.312, 2.43, 18.438], [7.175, 2.93, 21.948], [2.249, 8.182, 23.76], [0.5, 9.593, 17.999], [3.396, 2.93, 23.34], [3.248, 8.519, 19.52], [0.81, 1.178, 22.236], [7.771, 7.7, 16.67], [2.249, 1.177, 23.761], [1.854, 5.323, 16.067], [-0.602, 9.93, 21.75], [4.69, 8.179, 23.706], [7.053, 8.373, 18.421], [8.722, 3.103, 16.465], [2.249, 4.682, 23.77], [3.398, 6.429, 23.339], [9.747, 6.347, 19.718], [4.648, 9.924, 21.747], [5.397, 7.328, 15.485], [0.068, 3.492, 17.79], [0.606, 8.146, 20.142], [-0.595, 6.424, 21.756], [3.153, 6.393, 18.08], [-0.56, 1.174, 23.709], [7.172, 9.926, 21.953], [-0.417, 2.515, 15.288], [7.613, 9.708, 14.854], [-0.428, 6.558, 15.362], [2.866, 3.211, 17.287], [6.443, 6.104, 16.387], [1.383, 1.163, 16.922], [3.542, 9.653, 14.148], [7.973, 4.929, 16.117], [1.486, 3.542, 13.812], [3.778, 1.306, 15.735], [4.945, 5.001, 16.397], [8.484, 3.166, 11.88], [5.841, 9.578, 13.028], [2.076, 5.598, 12.044], [5.923, 1.223, 20.069], [4.084, 3.602, 14.379], [8.592, 4.813, 19.657], [4.297, 2.934, 16.189]]}, "run_times": ["melt and quench of 2 cells with the learned potential PET-MAD, 64 runs (162 atoms): 2,388 to 5,431 s each on 4 vCPUs (AMD EPYC, Intel Xeon).", "r²SCAN relaxation, 127 runs (162 atoms): 102 to 823 s each on 16 vCPUs (AMD EPYC, Intel Xeon).", "HSE06 single point, 4 runs (162 atoms): 502 to 1,070 s each on 16 vCPUs (AMD EPYC, Intel Xeon)."]}